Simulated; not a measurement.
{"formula": "ZnMnSnO4", "space_group": "P4_122", "property": "Mössbauer parameters", "of": {"nucleus": "119Sn"}, "method": {"name": "r²SCAN", "program": "dft", "known_error": "In our tests its isomer shifts missed 27 measured ones by 0.12 mm/s on average, and its splittings were typically a quarter off, and too large for tin(II)."}, "notes": ["The parameters are for atoms at rest. Velocities are for the γ ray of 23.87 keV. They are calculated without the U, on the structure and in the magnetic order that r²SCAN+U gave. The splitting has the sign of eQVzz, for the excited level's tabulated quadrupole moment Q of −132 mb (Stone, IAEA, INDC(NDS)-0833, 2021).", "The hyperfine field rests on the calculated magnetic order, leaves out its orbital and dipolar parts, and isn't given as a value. At Sb in Pd₂MnSb it was 15% too large (Phys. Rev. C 13, OSTI 7362589).", "The isomer shift is against CaSnO₃ or SnO₂, from the density at the nucleus by a straight line that is fitted to the measured shifts of 27 sites. How well it ranks similar crystals hasn't been tested.", "Spin–orbit coupling is left out, which can move the gradients at and beside Sn. In our tests it moved some heavy elements' by next to nothing, and Bi's in Bi₂Se₃ by over half.", "The gradients are those of the magnetic state, whose order, uneven filling of the orbitals or slight distortion can give a site a gradient or an asymmetry that the structure's symmetry forbids.", "The remaining notes are on the crystal's structure and ground state.", "In our tests on oxides of divalent Mn or Ni, the gap in r²SCAN with a U was mostly too narrow, by up to 1.8 eV.", "r²SCAN+U can choose the wrong magnetic order, or give one to a crystal that really has none."], "caution": "The crystal's structure or ground state is in some doubt; see the notes after the results.", "values": {"sites": {"Sn": {"isomer_shift_mm_per_s": 0.24, "quadrupole_splitting_mm_per_s": -0.22, "Vzz_1e21_V_per_m2": 2.67, "asymmetry": 0.02, "Vzz_axis": "at 71° to its shortest bond (to O)", "contact_hyperfine_field_T": null}}}, "structure": {"cell": {"a": 6.223, "c": 8.7}, "sites": [["Zn", "4c", 0.2573, 0.2573, 0.375], ["Mn", "4a", 0, 0.2263, 0], ["Sn", "4b", 0.5, 0.2362, 0], ["O", "8d", 0.0098, 0.2628, 0.7494], ["O", "8d", 0.262, 0.4779, 0.9884]], "relaxed_in": "r²SCAN+U (U = 1.7 eV on Mn)", "starting_structure": "a calculated one from the Open Quantum Materials Database"}, "ground_state": {"method": "r²SCAN+U", "program": "dft", "energy_above_hull_meV_per_atom": 11, "magnetic_order": "antiferromagnetic"}, "notes_on_the_results": {"notes": ["At Sn the calculation gives a contact hyperfine field of zero.", "By Löwdin's projections, Sn's valence shell holds 0.85 s and 1.54 p electrons, of which the p orbital along the axis of Vzz holds 0.51 electrons, and the two across it 0.51 each on average. These counts move charge from anions to cations, so they compare only between sites with like neighbours, and to about 0.03 electron. In our tests an imbalance of under 0.2 electron followed the gradient poorly. In a few test crystals an s electron was worth about +3.6 mm/s of shift, and a p electron −0.4.", "The remaining notes are on the crystal's structure and ground state.", "The crystal lies 11 meV per atom above another structure of this formula, one from OQMD in space group P4_122 too but with its atoms arranged differently."]}, "run_times": {"this_property": ["r²SCAN single point, 2 runs (56 atoms, spin-polarised): 21 s (3×3×3 k-mesh) and 37 s (54 k-points) on 16 vCPUs (AMD EPYC).", "r²SCAN single point with electric field gradients (56 atoms, 54 k-points, spin-polarised): 62 s on 16 vCPUs (AMD EPYC).", "r²SCAN single point (56 atoms, 54 k-points, spin-polarised): 85 s on 16 vCPUs (AMD EPYC).", "Together these used 55 vCPU-minutes."]}}